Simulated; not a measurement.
{"formula": "Cs2AcScSe4", "space_group": "P2/m", "property": "relaxed structure and formation energy", "method": {"name": "r²SCAN+rVV10", "program": "dft", "known_error": "On compounds with a large volume per atom in our tests, it missed measured formation enthalpies by 0.06 eV per atom and volumes by 1.7% on average."}, "notes": ["A learned potential took the relaxation's first steps, and DFT finished it. No distortion of lower symmetry was looked for, except any that an order of spins or orbitals brings, so the crystal may be unstable against one.", "The values with spin–orbit coupling rest on a further run, with no atom moved. All the others leave it out.", "The hull is built from a list of measured and predicted phases of these elements, in the same method. Most of those were relaxed by a learned potential and then loosely by DFT, which in a few left the potential's cell as it was.", "In our tests the cohesive energies of 22 transition metals missed by 0.4 eV per atom on average, and a compound carries its elements' errors in proportion.", "A label such as Cs1 counts that element's sites, in the structure's order.", "The formation energy is relative to bcc Cs, hcp Sc (ferromagnetic in r²SCAN+rVV10, unlike the real metal; the moments lower that metal by about 40 meV per Sc atom), fcc Ac and trigonal Se.", "Our list of phases has no other structure of this formula, so none was compared.", "Actinium has no stable isotope, so this crystal is radioactive.", "The gap in r²SCAN+rVV10 is typically 20 to 30% too narrow, by our tests.", "With spin–orbit coupling a gap in r²SCAN+rVV10 is usually too narrow, so it needn't be nearer the real one than the gap without."], "values": {"formation_energy_eV_per_atom": -1.926, "energy_above_hull_meV_per_atom": 59, "cohesive_energy_eV_per_atom": 4.48, "band_gap_eV": 1.94, "gap_is_direct": true, "least_direct_gap_eV": 1.94, "density_g_per_cm3": 5.28, "volume_Å3_per_atom": 33.56, "magnetic_order": "none", "formation_energy_with_spin_orbit_eV_per_atom": -1.925, "band_gap_with_spin_orbit_eV": 1.82, "least_direct_gap_with_spin_orbit_eV": 1.82, "dimensions_of_bonding": 3, "is_polar": false, "nearest_neighbours_Å": {"Sc–Se": 2.77, "Ac–Se": 3.07, "Cs–Se": 3.5}, "neighbours": {"Cs1": "6 Se at 3.50 Å", "Cs2": "6 Se (4 at 3.71 and 2 at 3.73 Å) [CsSe₆ octahedron, angles 71 to 109°]", "Sc": "6 Se (2 at 2.77 and 4 at 2.84 Å) [ScSe₆ octahedron, angles 81 to 99°]", "Ac": "6 Se (4 at 3.07 and 2 at 3.08 Å) [AcSe₆ octahedron, angles 80 to 100°]", "Se1": "2 Sc at 2.84 Å, 1 Ac at 3.08 Å and 3 Cs (1 at 3.50 and 2 at 3.71 Å)", "Se2": "1 Sc at 2.77 Å, 2 Ac at 3.07 Å and 3 Cs (2 at 3.50 and 1 at 3.73 Å)"}, "lowest_mixture_of_other_formulas": [{"formula": "CsAcSe2", "space_group": "R-3m", "share_of_atoms": 0.5, "formation_energy_eV_per_atom": -2.103, "structure_is_from": "Alexandria"}, {"formula": "CsScSe2", "space_group": "P6_3/mmc", "share_of_atoms": 0.5, "formation_energy_eV_per_atom": -1.867, "structure_is_from": "Alexandria"}], "energy_above_that_mixture_meV_per_atom": 59}, "structure": {"cell": {"a": 7.489, "b": 4.311, "c": 8.674, "beta": 106.5}, "sites": [["Cs", "1a", 0, 0, 0], ["Cs", "1e", 0.5, 0.5, 0], ["Sc", "1f", 0, 0.5, 0.5], ["Ac", "1g", 0.5, 0, 0.5], ["Se", "2m", 0.2021, 0, 0.6818], ["Se", "2n", 0.2383, 0.5, 0.3077]], "relaxed_in": "r²SCAN+rVV10", "before_relaxation": {"source": "a calculated one from the Alexandria database", "space_group": "P2/m", "cell": {"a": 7.561, "b": 4.37, "c": 8.748, "beta": 106.61}, "sites": [["Cs", "1a", 0, 0, 0], ["Cs", "1e", 0.5, 0.5, 0], ["Sc", "1f", 0, 0.5, 0.5], ["Ac", "1g", 0.5, 0, 0.5], ["Se", "2m", 0.2021, 0, 0.6804], ["Se", "2n", 0.2398, 0.5, 0.3096]]}}, "notes_on_the_results": {"notes": ["Through its 6 Se, Sc shares edges with 2 Sc and 4 Ac. Through its 6 Se, Ac shares edges with 4 Sc and 2 Ac. That count leaves out Cs.", "No moments survive from a start with parallel spins.", "The band gap is direct, at Γ."]}, "run_times": {"relaxation_and_ground_state": ["The learned potential PET-MAD, first guess at the structure, which DFT may not use (8 atoms): 12 s on 4 vCPUs (AMD EPYC).", "r²SCAN+rVV10 single point, 3 runs (8 atoms): from 24 s (24 k-points) to 64 s (150 k-points) on 4 vCPUs (Intel Xeon), summing to 2.2 min.", "r²SCAN+rVV10 relaxation (8 atoms, 36 k-points, 6 steps): 1.7 min on 4 vCPUs (Intel Xeon).", "r²SCAN+rVV10 single point with band energies (8 atoms, 36 k-points, bands at 96 k-points): 20 s on 16 vCPUs (Intel Xeon).", "r²SCAN+rVV10 single point with band energies (8 atoms, 36 k-points, bands at 21 k-points): 38 s on 4 vCPUs (Intel Xeon).", "r²SCAN+rVV10+SOC single point with band energies, 2 runs (8 atoms, 24 k-points): 36 s (bands at 11 k-points) and 5.6 min (with a search for the band edges over many further k-points) on 16 vCPUs (Intel Xeon).", "Together these used 2.1 vCPU-hours."]}}